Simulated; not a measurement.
{"film": "amorphous In–Ga–Zn oxide (In:Ga:Zn = 2:3:1)", "defect": "one added H", "method": "Plane-wave PAW DFT in VASP 6.6.1, with the potentials In_d, Ga_d_GW, Zn, O and H, at 450 eV, in a periodic amorphous cell of about 72 metal atoms, made self-consistent at the one k-point (¼, ¼, ¼). Each run begins with a rough one in PBEsol, which in a charged cell gives a BRMIX warning, as it starts from neutral atoms. Every run is a single point at a structure that r²SCAN relaxed in our DFT code, in a cell that a learned potential had quenched. A defect's structure is a minimum from a search about one site. It needn't be the lowest there, nor its charge the stable one. The cell has one defect for about 100 O, and a uniform background cancels any charge. Its O are matched to the perfect film's by the least movement, which also names any vacant site, and a distance from the defect is from the nearest of that site and its H. The O K edge is the absorption of X-rays by one O's 1s electron, in the dipole approximation, as the mean of three polarisations. The cell is made self-consistent, without spin, with a whole 1s electron or half of one taken from that O and from the cell, in the meta-GGA r²SCAN or LAK. With that density held, the empty levels are found at four special k-points. A line's energy is its level, plus the cost in total energy of the whole hole in the same functional, plus one constant for each method, which puts crystalline ZnO's highest peak at 537.6 eV, the median of seven published spectra, which span 1.1 eV. Lines are Gaussians, 1 eV wide at half height, and there are no vibrations or excitations of a second electron. Everything is for 528 to 548 eV. The edge is where the cross-section first reaches 0.25 Mb, the mean energy is weighted by it, and a peak is a maximum that stands out by 3% of the highest. An initial-state shift is the depth of r²SCAN's 1s level with no hole, less the mean in the perfect cell. For that, the levels of the half of the atoms that lie furthest from the defect are aligned with the perfect cell's. The O is the hydroxyl's, or at a vacancy the one within 4 Å whose level the vacancy changes most, up or down. It's compared with the O at the same site of the perfect film. A film's spectrum would be the mean over all its O. The initial-state shifts aren't corrected for the charged defect's periodic images or background. In, Ga and Zn count as bonded to O within 2.65, 2.35 and 2.5 Å, and to H within 2.45, 2.2 and 2.25, and H to O within 1.3.", "film's_making": "The film is modelled by 8 cubic, periodic and stoichiometric cells of 174 atoms, with no surface and no hydrogen of their own. A learned potential cooled each from a melt, at 10 K/ps from 1,900 to 700 K, at no pressure. r²SCAN relaxed the cells to zero pressure, though a cube keeps a shear stress of about 1 GPa, and aged them: it put a vacancy (neutral, and +2) or a proton at each O, or a hydride beside each metal atom, relaxed, undid that and relaxed again, and kept any form that was over 0.04 eV lower with no O–O or metal–metal bond. A wider search can still find lower ones. A sputtered or ALD film isn't made so, and its structure may differ.", "known_errors": "At three sites in r²SCAN with a whole hole, a 3×3×3 mesh in place of the four k-points changed the cross-section by 1% on average, and moved the edge and peaks by at most 0.1 eV, though a faint peak can come or go. No larger cell was tried, and no second code has repeated a spectrum.", "lab_check": "Six measured peaks of crystalline β-Ga₂O₃, In₂O₃ and Mg(OH)₂ were compared with our nearest ones. On the scale that we had fixed beforehand, from the highest peaks of ZnO and MgO, r²SCAN's with a whole hole were 1.0 eV off on average, or 30% of the peaks' spacing, which misses our bar of 15%. That matched different peaks of MgO, so after seeing the spectra we set the scale here on ZnO alone. On it the miss is 0.5 eV (15%) with a whole hole in either functional, which is no fresh test. Half a hole does as well on the oxides, but gives no separate first peak in the hydroxide. The heights weren't checked, and we found no measured spectrum of a film like these or of a defect.", "series": "O K edges: added H atoms in amorphous In–Ga–Zn oxide (In:Ga:Zn = 2:3:1)", "cell": {"name": "cell 5, site 98", "atoms_with_no_defect": "In24 Ga36 Zn12 O102", "side_Å": 12.95, "film's_density_g/cm³": 5.81}, "charge": "+1", "hydrogen_is": "a hydroxyl", "atoms_within_4_Å_of_the_defect_or_described_below,_by_their_numbers_in_this_cell,_xyz_in_Å": "H 174: 0.00 0.00 0.00; O 124: -0.09 0.17 -0.95; O 112: 1.29 -0.81 1.56; O 131: -0.54 1.82 1.43; O 164: -1.32 -1.94 0.47; Zn 70: 1.65 1.23 -1.40; In 0: -0.69 -1.86 -1.80; Zn 64: -0.43 -1.40 2.26; In 16: -1.72 1.61 -1.45; O 98: 1.23 -2.49 -1.16; Ga 56: 2.58 0.49 1.59; O 117: -3.00 0.62 0.36; O 128: 3.12 0.46 -0.16; O 87: -1.24 0.07 3.11; Ga 34: -2.34 1.27 2.03; In 3: 2.16 -2.50 0.66; O 95: 0.20 2.45 -2.37; Ga 40: -3.14 -1.40 0.18; O 81: -2.15 0.02 -2.86; O 88: 2.02 3.01 -0.46; In 7: 0.26 1.65 3.38; O 144: -1.34 3.52 -0.43; O 123: 2.22 2.12 2.40; Zn 67: -0.93 -3.73 1.10", "about_this_form": ["The film doesn't go back once this defect is undone, so its changes include a lasting rearrangement."], "O": "atom 124", "is": "a hydroxyl's O", "neighbours_(and_how_many_O_each_metal_has)": "Zn at 2.08 Å (5 O), In at 2.23 Å (6 O), In at 2.28 Å (7 O); H at 0.973 Å", "from_the_defect_Å": 0.97, "in_the_perfect_film": "Zn at 2.00 Å (5 O), Zn at 2.02 Å (5 O), In at 2.14 Å (6 O), In at 2.21 Å (6 O)", "moved_from_there_Å": 0.11, "initial-state_shift_in_r²SCAN_eV": 0.54, "of_which_the_change_from_the_perfect_film_eV": 0.95, "absorption_in_the_perfect_film": {"cross-section_in_Mb_at_every_0.5_eV_from_528_eV": {"r²SCAN, whole hole": "0.00 0.00 0.00 0.00 0.01 0.04 0.11 0.24 0.49 0.71 0.71 0.67 0.68 0.64 0.66 0.69 0.75 0.82 0.82 0.85 0.89 0.86 0.75 0.64 0.56 0.53 0.57 0.59 0.49 0.42 0.38 0.32 0.28 0.27 0.26 0.28 0.30 0.31 0.33 0.33 0.32", "r²SCAN, half a hole": "0.00 0.00 0.00 0.01 0.03 0.08 0.17 0.32 0.57 0.75 0.67 0.60 0.64 0.72 0.75 0.74 0.78 0.82 0.89 1.01 1.07 1.04 0.95 0.84 0.72 0.70 0.77 0.73 0.65 0.58 0.47 0.39 0.35 0.32 0.33 0.34 0.35 0.36 0.37 0.36 0.34", "LAK, whole hole": "0.00 0.00 0.00 0.00 0.01 0.05 0.12 0.27 0.51 0.69 0.69 0.67 0.67 0.61 0.65 0.70 0.75 0.78 0.78 0.83 0.87 0.81 0.70 0.60 0.53 0.50 0.54 0.57 0.48 0.41 0.37 0.32 0.28 0.26 0.26 0.28 0.29 0.30 0.33 0.32 0.31"}, "peaks_in_eV_(and_Mb)": {"r²SCAN, whole hole": "532.7 (0.73), 538.0 (0.89), 541.3 (0.60)", "r²SCAN, half a hole": "532.5 (0.75), 538.1 (1.07), 541.0 (0.78), 546.9 (0.37)", "LAK, whole hole": "532.7 (0.70), 537.9 (0.87), 541.4 (0.58)"}, "edge_eV": {"r²SCAN, whole hole": 531.52, "r²SCAN, half a hole": 531.31, "LAK, whole hole": 531.46}, "mean_energy_eV": {"r²SCAN, whole hole": 538.4, "r²SCAN, half a hole": 538.6, "LAK, whole hole": 538.37}}, "absorption_with_the_defect": {"cross-section_in_Mb_at_every_0.5_eV_from_528_eV": {"r²SCAN, whole hole": "0.00 0.00 0.00 0.00 0.00 0.00 0.00 0.00 0.02 0.06 0.15 0.34 0.56 0.64 0.67 0.83 0.96 1.16 1.26 1.14 1.05 1.03 0.99 0.91 0.78 0.69 0.63 0.57 0.47 0.44 0.48 0.45 0.40 0.36 0.33 0.31 0.30 0.29 0.29 0.29 0.30", "r²SCAN, half a hole": "0.00 0.00 0.00 0.00 0.00 0.00 0.00 0.02 0.05 0.11 0.21 0.40 0.57 0.53 0.44 0.47 0.58 0.69 0.84 1.07 1.15 1.22 1.33 1.31 1.09 0.99 0.96 0.80 0.67 0.68 0.67 0.63 0.54 0.47 0.42 0.38 0.36 0.35 0.35 0.34 0.36", "LAK, whole hole": "0.00 0.00 0.00 0.00 0.00 0.00 0.00 0.00 0.02 0.05 0.13 0.30 0.53 0.66 0.75 0.92 1.04 1.20 1.25 1.07 0.98 0.97 0.94 0.88 0.77 0.67 0.61 0.56 0.47 0.41 0.45 0.45 0.41 0.37 0.34 0.32 0.30 0.29 0.29 0.28 0.29"}, "peaks_in_eV_(and_Mb)": {"r²SCAN, whole hole": "536.9 (1.26), 543.1 (0.48)", "r²SCAN, half a hole": "534.1 (0.58), 539.2 (1.35)", "LAK, whole hole": "536.8 (1.27), 543.2 (0.46)"}, "edge_eV": {"r²SCAN, whole hole": 533.3, "r²SCAN, half a hole": 533.13, "LAK, whole hole": 533.39}, "mean_energy_eV": {"r²SCAN, whole hole": 539.23, "r²SCAN, half a hole": 539.87, "LAK, whole hole": 539.19}}, "change_from_the_perfect_film_eV": {"edge": {"r²SCAN, whole hole": 1.78, "r²SCAN, half a hole": 1.83, "LAK, whole hole": 1.93}, "mean energy": {"r²SCAN, whole hole": 0.82, "r²SCAN, half a hole": 1.27, "LAK, whole hole": 0.83}}, "run_times": ["r²SCAN ground state, with core levels and field gradients, in VASP, 2 runs (174 to 175 atoms): 502 to 768 s each on 16 vCPUs (Intel Xeon).", "r²SCAN single point with a core hole, and its absorption at that density, in VASP, 2 runs (174 to 175 atoms): 1,500 to 2,957 s each on 16 vCPUs (AMD EPYC, Intel Xeon).", "r²SCAN single point with half a core hole, and its absorption at that density, in VASP, 2 runs (174 to 175 atoms): 2,996 to 3,146 s each on 16 vCPUs (AMD EPYC).", "LAK single point with a core hole, and its absorption at that density, in VASP, 2 runs (174 to 175 atoms): 1,658 to 3,471 s each on 16 vCPUs (AMD EPYC, Intel Xeon).", "LAK ground state, with core levels and field gradients, in VASP, 2 runs (174 to 175 atoms): 710 to 1,080 s each on 16 vCPUs (AMD EPYC)."]}